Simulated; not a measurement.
{"formula": "Cs4Ce3YS8", "space_group": "R-3m", "property": "a calculation that gave no result", "of": {"calculation": "the spins' linear response", "settings": {"transition": "Curie", "functional": "r2SCAN"}}, "method": {"name": "the spins' linear response, for the crystal as relaxed in r²SCAN+rVV10", "program": "dft"}, "notes": ["The remaining notes are on the crystal's structure and ground state.", "r²SCAN leaves the 4f electron of trivalent Ce at the Fermi level, which can make an insulator a metal. A partly filled 4f shell has several states in r²SCAN, and a calculation can end in one that is up to 0.1 eV per atom above the lowest.", "Beside the open 4f shell of trivalent Ce, Eu or Yb, the gap in r²SCAN+rVV10 usually opens at the 4f levels, and was 4 to 8 times too narrow in our tests on five oxides.", "r²SCAN+rVV10 can choose the wrong magnetic order, or give one to a crystal that really has none."], "caution": "The crystal's structure or ground state is in some doubt; see the notes after the results.", "structure": {"cell": {"a": 8.417, "c": 24.092}, "sites": [["Cs", "3a", 0, 0, 0], ["Cs", "9e", 0.5, 0, 0], ["Ce", "9d", 0.5, 0, 0.5], ["Y", "3b", 0, 0, 0.5], ["S", "6c", 0, 0, 0.2295], ["S", "18h", 0.1621, 0.8379, 0.562]], "relaxed_in": "r²SCAN+rVV10", "starting_structure": "a calculated one from the Alexandria database"}, "ground_state": {"method": "r²SCAN+rVV10", "program": "dft", "energy_above_hull_meV_per_atom": 7, "magnetic_order": "ferrimagnetic", "kind_of_order_is_decided_in_this_method": false}, "notes_on_the_results": {"notes": ["The calculation in r²SCAN gave no ordering temperature. The response couldn't be completed, as happens where a moment dies on the finer mesh or the state is unstable, so there are no values.", "The remaining notes are on the crystal's structure and ground state.", "The magnetic order is undecided, since the lowest states are too close to rank with confidence.", "The magnetic order is in doubt, since the runs that ranked the orders may have filled the orbitals differently."]}, "run_times": {"this_calculation": ["r²SCAN single point (16 atoms, 50 k-points, spin-polarised, light settings): 88 s on 16 vCPUs (Intel Xeon).", "r²SCAN single point with exchange couplings, stopped by an error (16 atoms, 4×4×4 k-mesh, spin-polarised): 8.7 min on 32 vCPUs (Intel Xeon).", "Together these used 5.0 vCPU-hours."]}}